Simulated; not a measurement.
{"formula": "Ti8ZnBi2", "space_group": "C2/m", "property": "orbital make-up of the electronic states", "method": {"name": "r²SCAN, with Löwdin's projections of the states", "program": "our DFT code", "known_error": "In our tests on 61 crystals, our DFT code and VASP agreed within 0.05 eV on a centre and 1 point on a share nine times in ten, but another choice of orbitals often changes a share by 10 to 60% of itself, and typically moves a centre by 0.1 eV, or by 0.3 for an early metal's d and 0.7 for a metal's p."}, "notes": ["Our DFT code projects the states on free atoms' orbitals, made orthogonal by Löwdin's method, and our own script averages over energy, so counts and shares are approximate.", "A shell's centre is the mean energy of the middle 80% of its filled states, over all its element's atoms, and its marks are the means around their 10% and 90% points. Its count includes its share of the bonds, so a formally empty shell has one too.", "In our tests against measurement (in arXiv:1505.05245 and arXiv:2007.11150), r²SCAN put the d states of Zn and Cd 1.6 to 3.2 eV too high.", "Energies are from the Fermi level, and states are counted down to −17 eV. A shell may have gaps between its marks, so its centre is a mean and needn't be a level. Weight in a distant band can pull a mark far out, and the centre too.", "Densities of states are of both spins, and are converged to about 5%, except beside narrow peaks and in dips. Those at the Fermi level are averaged over about 0.1 eV, so beside a steep edge they take in its tail.", "The rest of the states lies in shells that aren't named, such as most elements' outer s, or in no orbital, as between the atoms. Most metals' empty p shells aren't projected on, so their neighbours' counts and shares take in part of that weight.", "These states are calculated without spin–orbit coupling, which would split Bi 6p.", "The remaining notes are on the crystal's structure and ground state.", "r²SCAN can give a metal moments that are too large, or that the real one lacks, and can choose the wrong order."], "caution": "The crystal's structure or ground state is in some doubt; see the notes after the results.", "structure": {"cell": {"a": 15.955, "b": 3.84, "c": 7.102, "beta": 110.06}, "sites": [["Ti", "4i", 0.0759, 0, 0.4429], ["Ti", "4i", 0.1717, 0, 0.926], ["Ti", "4i", 0.366, 0, 0.8026], ["Ti", "4i", 0.4592, 0, 0.2424], ["Zn", "2a", 0, 0, 0], ["Bi", "4i", 0.2907, 0, 0.3386]], "relaxed_in": "r²SCAN", "starting_structure": "a calculated one from the Alexandria database"}, "values": {"filled_shells": {"Ti 3d": {"electrons_per_atom": 3.0, "centre_eV": -1.18, "lower_mark_eV": -3.3, "upper_mark_eV": -0.3}, "Zn 3d": {"electrons_per_atom": 9.9, "centre_eV": -6.85, "lower_mark_eV": -6.9, "upper_mark_eV": -6.8}, "Bi 6s": {"electrons_per_atom": 1.7, "centre_eV": -11.74, "lower_mark_eV": -12.6, "upper_mark_eV": -8.3}, "Bi 6p": {"electrons_per_atom": 3.8, "centre_eV": -3.5, "lower_mark_eV": -5.2, "upper_mark_eV": -1.3}}, "states_at_the_fermi_level_per_eV_per_atom": 0.52, "mean_states_per_eV_per_atom_in_ranges_from_the_fermi_level": {"−1.5 to 0 eV": 1.2, "−0.3 to 0 eV": 0.91, "0 to 0.3 eV": 0.53, "0 to 1.5 eV": 1.02}, "shares_at_the_fermi_level_percent": {"Ti 3d": 87, "Bi 6p": 4, "the rest": 8}, "states_at_the_fermi_level_per_eV_per_atom_of_its_element": {"Ti 3d": 0.63, "Zn 3d": 0.016, "Bi 6s": 0.013, "Bi 6p": 0.12}}, "ground_state": {"method": "r²SCAN", "program": "our DFT code", "energy_above_hull_meV_per_atom": 62, "magnetic_order": "antiferromagnetic"}, "notes_on_the_results": {"notes": ["Within 1.5 eV of the Fermi level the density of states, per eV and atom and averaged over about 0.1 eV, is highest (1.68) at −0.90 eV. It stays above half of that from −1.43 to −0.12 eV. Within 1.5 eV of the Fermi level it is lowest (0.48) at +0.05 eV.", "The remaining notes are on the crystal's structure and ground state.", "In its magnetic order, a distortion strains the crystal by up to 0.3% and shifts atoms by up to 0.01 Å, which is averaged out in the structure that is given."]}, "run_times": {"this_property": ["Our DFT code, r²SCAN single point with density of states (22 atoms, 180 k-points, 900-point k-mesh for the density of states, spin-polarised): 6.3 min on 16 vCPUs (AMD EPYC)."]}}